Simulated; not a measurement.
{"material": "amorphous SiO₂/largely crystalline HfO₂ with an oxide layer of 75% Ca and 25% Zr", "family": "dipole layers between amorphous silica and largely crystalline hafnia", "design": {"dopant": "Ca", "codopant": "Zr", "share": 25}, "added_cations_1e14_per_cm2": {"Ca": 5.44, "Zr": 1.81}, "method": "Learned potentials made this structure. NEP89 quenched the two films, and PET-MAD relaxed them, and then, with every mass set to 25 u, melted the middle of the stack at 5000 K, held it at 3200 K for 4.5 ps, cooled it to 1400 K in 9 ps and then to 100 K, and relaxed it. r²SCAN at 500 eV (PAW, Γ point, dipole correction) then relaxed it for up to 12 steps, towards 0.12 eV/Å. Atoms tagged 0 stayed where the potentials put them, and those tagged 2 moved as one body. The undoped stacks' and crystalline oxides' values were calculated beforehand in the DFT code, with the same PAW files. A threshold shift is the vacuum step of a blank, which is the same stack with a layer of HfO₂, less this stack's.", "check_against_measurements": "This method missed its check: for six elements, differences between mean shifts were 0.32 V off, where 0.25 was allowed and predicting no change gives 0.44. That supports a large change's direction, and not its size. The other quantities are unchecked. No measured shift was compared for Ca. No measured shift was compared for Zr.", "limits": "There is no silicon channel, gate metal or fixed charge, and the layer was put at the interface by hand. The potentials have no explicit long-range electrostatics. PET-MAD's energies favour large dipoles more than r²SCAN's do, so it probably exaggerates differences between layers. The slab's free faces can set its gap. The melt's height is fixed by an assumed volume for each oxide, which the added thickness mostly repeats.", "note": "This is one small glass. Its step scatters from glass to glass by 0.6 to 1.2 V, depending on the layer, so only the mean of many is a prediction. A state's shares are as the DFT code divides it among the atoms, and another division would give other shares.", "zero_of_the_shifts": "The blank only adds HfO₂ to HfO₂, which should shift nothing, yet its vacuum step lies 0.26 ± 0.05 V from that of the stack with no layer, for an unknown cause. So the zero of these shifts is unsure by about that much, and those from the blank were mostly more negative than the measured ones.", "threshold_shift_of_all_cells_V": {"mean": -0.646, "standard_error": 0.07, "cells": 127, "mean_from_the_stack_with_no_layer": -0.382}, "r2SCAN": {"vacuum_step_hafnia_less_silica_eV": -0.015, "slab_gap_eV": 4.028, "highest_filled_state_shares": {"Si": 0.0, "O": 0.95, "Hf": 0.04, "Zr": 0.0, "Ca": 0.0}, "lowest_empty_state_shares": {"Si": 0.2, "O": 0.65, "Hf": 0.01, "Zr": 0.01, "Ca": 0.14}, "threshold_shift_V": -1.96, "largest_force_left_eV_per_angstrom": 0.115, "dopants": {"Ca": {"effective_coordination_number": 4.04, "oxygen_bond_angstrom": 2.287, "share_of_its_oxygens_on_Si": 0.38, "share_of_its_oxygens_on_Hf": 0.57}, "Zr": {"effective_coordination_number": 5.45, "oxygen_bond_angstrom": 2.079, "share_of_its_oxygens_on_Si": 0.36, "share_of_its_oxygens_on_Hf": 0.55}}, "Si_O_Si_bridges": 44, "oxygens_on_one_Si": 8, "O_O_bonds": 0}, "structure_from_the_learned_potentials": {"cell_angstrom": [10.5, 10.5, 29.0], "elements": "Si Si O O O Si O Si Si O O Si O O Si O O O O O O Si O O Si Si Si Si O O O Si O O O O Si O Si O O O O O Si O O O Si O O Si O Si O O Si O O O Si O Si O O O O O Si O Si O O O O Hf O Hf O Hf O O Hf O Hf Hf O O Hf O O O Hf O Hf O Hf O O O Hf O Hf O Hf Hf O Hf O O O O O O O O O O O O Hf O O O O Hf Hf O O Hf O O O Hf Hf Hf O Hf O O Hf O O O Zr Ca O O O O Ca Ca O Ca O Zr O Ca Ca O O O", "tags": "011011000100011110110110101111011001110111111100100100111010000011000100212111112222122221121212211111221112212111212121221212121222212221112211111111111111111111", "positions_angstrom": [[5.265, 9.789, 6.359], [7.58, 5.71, 9.423], [7.525, 8.924, 14.185], [4.364, 3.748, 6.764], [8.615, 5.112, 10.533], [1.818, 5.305, 12.508], [2.082, 4.79, 7.415], [4.171, 7.804, 8.372], [0.012, 1.104, 7.086], [2.786, 9.183, 12.004], [4.382, 6.175, 8.092], [0.307, 8.926, 6.094], [2.952, 1.602, 7.569], [9.689, 1.922, 13.342], [8.913, 9.012, 11.322], [6.332, 1.09, 12.42], [7.292, 6.701, 12.877], [5.263, 8.869, 7.737], [10.0, 2.747, 10.932], [9.073, 0.14, 11.328], [6.665, 4.502, 8.885], [3.53, 7.811, 11.463], [1.82, 2.928, 9.317], [0.81, 10.486, 6.198], [10.007, 1.412, 11.835], [8.231, 9.89, 6.331], [8.377, 7.631, 13.766], [6.484, 7.421, 11.685], [2.482, 3.786, 12.473], [0.969, 0.674, 11.872], [0.596, 0.721, 8.584], [6.152, 2.629, 12.656], [7.336, 3.232, 13.677], [3.448, 6.298, 5.723], [4.139, 8.991, 5.433], [6.54, 6.658, 10.264], [2.455, 0.198, 11.481], [7.635, 2.056, 9.719], [2.056, 1.378, 8.902], [2.722, 6.454, 11.704], [9.386, 8.347, 9.915], [7.257, 8.839, 11.314], [5.612, 8.625, 16.186], [2.717, 1.779, 14.437], [10.037, 4.323, 10.503], [3.476, 1.31, 12.034], [1.498, 8.148, 5.303], [10.365, 4.466, 8.891], [8.619, 2.502, 14.462], [6.758, 9.815, 5.673], [2.825, 8.132, 7.514], [6.466, 3.1, 9.671], [8.307, 6.558, 8.184], [2.994, 7.885, 5.906], [3.92, 8.092, 9.918], [2.743, 0.307, 9.889], [3.24, 2.514, 13.088], [8.932, 0.849, 6.723], [9.463, 8.214, 12.615], [9.318, 9.075, 5.405], [3.603, 5.219, 6.984], [0.397, 2.699, 6.976], [4.455, 2.186, 7.371], [5.073, 0.924, 6.534], [5.953, 3.44, 11.226], [0.507, 5.118, 11.532], [5.297, 2.321, 8.77], [10.45, 8.149, 7.513], [1.056, 3.74, 8.084], [4.981, 7.743, 12.204], [9.045, 8.014, 8.342], [8.076, 9.159, 7.764], [2.092, 5.703, 23.637], [5.582, 9.85, 20.025], [9.088, 5.703, 23.633], [9.117, 8.596, 18.281], [7.07, 10.058, 17.96], [3.749, 6.112, 19.624], [0.291, 7.391, 17.885], [7.3, 0.776, 19.566], [9.081, 2.893, 23.693], [2.087, 0.452, 23.643], [0.339, 1.744, 23.271], [0.343, 0.491, 21.687], [9.104, 3.323, 18.358], [9.094, 9.582, 22.173], [9.093, 0.454, 23.645], [0.338, 3.217, 21.885], [3.84, 6.993, 23.269], [8.987, 9.852, 19.957], [5.525, 7.109, 19.721], [5.589, 8.142, 23.696], [7.365, 6.064, 19.554], [5.585, 0.452, 23.629], [2.049, 8.686, 18.133], [7.348, 0.485, 21.687], [2.091, 4.33, 22.166], [9.092, 4.558, 19.989], [3.855, 4.674, 18.27], [2.143, 1.903, 19.655], [5.683, 3.456, 18.383], [7.362, 2.26, 18.045], [9.085, 4.328, 22.167], [7.326, 5.739, 21.687], [0.336, 6.041, 19.537], [3.857, 0.719, 19.55], [5.551, 1.907, 19.771], [5.583, 4.332, 22.17], [2.092, 2.895, 23.694], [9.123, 7.102, 19.836], [2.09, 8.145, 23.695], [2.448, 3.797, 16.269], [2.11, 9.882, 19.999], [9.116, 1.887, 19.806], [7.344, 8.463, 21.884], [0.291, 4.691, 17.958], [5.585, 5.7, 23.648], [0.343, 9.962, 18.154], [3.828, 0.483, 21.682], [0.304, 2.141, 17.876], [5.59, 9.574, 22.166], [5.582, 2.893, 23.694], [2.039, 7.183, 19.735], [3.841, 8.459, 21.876], [8.985, 9.296, 16.397], [3.835, 1.743, 23.263], [2.04, 3.423, 18.231], [3.837, 3.207, 21.868], [5.747, 4.599, 20.029], [7.339, 6.992, 23.271], [0.343, 8.463, 21.874], [0.344, 5.74, 21.682], [7.332, 3.213, 21.874], [0.386, 0.809, 19.598], [0.343, 6.996, 23.265], [2.091, 9.581, 22.168], [3.844, 5.736, 21.685], [5.53, 8.573, 18.235], [3.849, 9.885, 18.05], [1.947, 9.194, 16.179], [7.335, 1.746, 23.265], [9.095, 8.143, 23.697], [1.993, 4.618, 19.991], [7.45, 4.762, 17.94], [7.157, 10.042, 15.804], [3.865, 9.641, 15.268], [7.368, 7.491, 18.058], [1.652, 5.766, 14.02], [5.346, 0.834, 15.58], [4.758, 3.028, 13.54], [7.35, 5.07, 15.556], [6.566, 0.337, 10.413], [9.157, 3.673, 15.464], [0.17, 0.189, 16.029], [5.388, 4.004, 16.219], [4.184, 2.425, 15.795], [8.92, 6.624, 14.873], [0.2, 5.439, 15.668], [3.666, 5.649, 16.222], [3.729, 7.309, 17.821], [8.318, 1.201, 15.341], [3.936, 2.152, 17.814]]}, "structure_after_r2SCAN": {"cell_angstrom": [10.5, 10.5, 29.0], "elements": "Si Si O O O Si O Si Si O O Si O O Si O O O O O O Si O O Si Si Si Si O O O Si O O O O Si O Si O O O O O Si O O O Si O O Si O Si O O Si O O O Si O Si O O O O O Si O Si O O O O Hf O Hf O Hf O O Hf O Hf Hf O O Hf O O O Hf O Hf O Hf O O O Hf O Hf O Hf Hf O Hf O O O O O O O O O O O O Hf O O O O Hf Hf O O Hf O O O Hf Hf Hf O Hf O O Hf O O O Zr Ca O O O O Ca Ca O Ca O Zr O Ca Ca O O O", "tags": "011011000100011110110110101111011001110111111100100100111010000011000100212111112222122221121212211111221112212111212121221212121222212221112211111111111111111111", "positions_angstrom": [[5.265, 9.789, 6.359], [7.58, 5.71, 9.423], [7.544, 8.991, 14.039], [4.364, 3.748, 6.764], [8.618, 5.12, 10.529], [1.901, 5.33, 12.386], [2.082, 4.79, 7.415], [4.171, 7.804, 8.372], [0.012, 1.104, 7.086], [2.822, 9.198, 11.976], [4.382, 6.175, 8.092], [0.307, 8.926, 6.094], [2.952, 1.602, 7.569], [9.77, 1.995, 13.328], [8.958, 9.051, 11.292], [6.438, 1.129, 12.441], [7.359, 6.73, 12.847], [5.263, 8.869, 7.737], [10.001, 2.767, 10.907], [9.138, 0.173, 11.327], [6.665, 4.502, 8.885], [3.581, 7.837, 11.434], [1.825, 2.927, 9.312], [0.81, 10.486, 6.198], [10.064, 1.45, 11.829], [8.231, 9.89, 6.331], [8.443, 7.708, 13.719], [6.531, 7.45, 11.673], [2.561, 3.818, 12.281], [1.038, 0.735, 11.862], [0.596, 0.721, 8.584], [6.222, 2.674, 12.615], [7.407, 3.342, 13.568], [3.448, 6.298, 5.723], [4.139, 8.991, 5.433], [6.552, 6.669, 10.257], [2.505, 0.212, 11.458], [7.654, 2.01, 9.628], [2.056, 1.378, 8.902], [2.781, 6.465, 11.547], [9.42, 8.372, 9.892], [7.302, 8.863, 11.265], [5.565, 8.8, 16.008], [2.735, 1.904, 14.31], [10.045, 4.344, 10.499], [3.568, 1.314, 11.958], [1.498, 8.148, 5.303], [10.365, 4.466, 8.891], [8.656, 2.613, 14.397], [6.758, 9.815, 5.673], [2.825, 8.132, 7.514], [6.506, 3.076, 9.62], [8.307, 6.558, 8.184], [2.994, 7.885, 5.906], [3.99, 8.16, 9.905], [2.754, 0.297, 9.861], [3.304, 2.567, 12.956], [8.932, 0.849, 6.723], [9.534, 8.245, 12.56], [9.318, 9.075, 5.405], [3.603, 5.219, 6.984], [0.397, 2.699, 6.976], [4.455, 2.186, 7.371], [5.073, 0.924, 6.534], [6.019, 3.42, 11.162], [0.531, 5.15, 11.498], [5.297, 2.321, 8.77], [10.45, 8.149, 7.513], [1.056, 3.74, 8.084], [5.021, 7.752, 12.19], [9.045, 8.014, 8.342], [8.076, 9.159, 7.764], [2.036, 5.951, 23.44], [5.515, 10.086, 19.816], [9.031, 5.95, 23.436], [9.07, 8.803, 18.127], [7.014, 10.275, 17.764], [3.694, 6.335, 19.431], [0.246, 7.608, 17.741], [7.255, 1.006, 19.366], [9.025, 3.141, 23.496], [2.03, 0.7, 23.446], [0.282, 1.992, 23.074], [0.286, 0.738, 21.49], [9.068, 3.536, 18.163], [9.038, 9.83, 21.976], [9.036, 0.702, 23.447], [0.282, 3.465, 21.687], [3.784, 7.24, 23.072], [8.918, 10.092, 19.771], [5.464, 7.343, 19.548], [5.533, 8.39, 23.499], [7.314, 6.291, 19.372], [5.529, 0.7, 23.432], [1.971, 8.89, 17.983], [7.291, 0.733, 21.489], [2.034, 4.578, 21.968], [9.044, 4.793, 19.784], [3.824, 4.898, 18.068], [2.104, 2.137, 19.474], [5.648, 3.683, 18.216], [7.318, 2.484, 17.859], [9.029, 4.576, 21.97], [7.269, 5.987, 21.49], [0.283, 6.261, 19.357], [3.809, 0.944, 19.351], [5.501, 2.142, 19.582], [5.526, 4.58, 21.972], [2.036, 3.142, 23.496], [9.067, 7.33, 19.665], [2.034, 8.392, 23.498], [2.411, 4.019, 16.084], [2.068, 10.118, 19.793], [9.074, 2.12, 19.606], [7.288, 8.711, 21.687], [0.262, 4.904, 17.773], [5.529, 5.948, 23.45], [0.269, 10.176, 17.985], [3.771, 0.731, 21.484], [0.276, 2.356, 17.69], [5.534, 9.822, 21.969], [5.526, 3.14, 23.496], [1.99, 7.413, 19.573], [3.784, 8.707, 21.679], [8.93, 9.426, 16.224], [3.778, 1.991, 23.066], [2.005, 3.646, 18.059], [3.78, 3.455, 21.671], [5.696, 4.839, 19.836], [7.283, 7.24, 23.074], [0.286, 8.711, 21.677], [0.288, 5.988, 21.485], [7.276, 3.46, 21.677], [0.34, 1.045, 19.406], [0.286, 7.244, 23.068], [2.035, 9.828, 21.97], [3.788, 5.984, 21.488], [5.477, 8.79, 18.078], [3.787, 10.119, 17.813], [1.831, 9.355, 16.02], [7.279, 1.994, 23.068], [9.038, 8.39, 23.499], [1.955, 4.854, 19.791], [7.396, 4.983, 17.751], [7.11, 10.168, 15.632], [3.784, 9.903, 15.313], [7.305, 7.714, 17.893], [1.826, 5.822, 13.89], [5.346, 1.051, 15.475], [4.807, 3.105, 13.409], [7.368, 5.227, 15.423], [6.545, 0.353, 10.445], [9.175, 3.786, 15.394], [0.092, 0.334, 15.853], [5.363, 4.228, 16.018], [4.18, 2.638, 15.654], [9.016, 6.713, 14.81], [0.3, 5.455, 15.496], [3.668, 5.882, 16.009], [3.668, 7.535, 17.636], [8.305, 1.324, 15.249], [3.889, 2.369, 17.645]]}, "run_times": ["melt and quench of 2 cells with the learned potential PET-MAD, 64 runs (162 atoms): 1,955 to 5,903 s each on 4 vCPUs (AMD EPYC, Intel Xeon).", "r²SCAN relaxation, 127 runs (162 atoms): 81 to 926 s each on 16 vCPUs (AMD EPYC, Intel Xeon).", "HSE06 single point, 4 runs (162 atoms): 489 to 983 s each on 16 vCPUs (AMD EPYC, Intel Xeon)."]}